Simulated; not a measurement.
{"formula": "InAs", "space_group": "Fm-3m", "property": "orbital make-up of the electronic states", "method": {"name": "r²SCAN, with Löwdin's projections of the states", "program": "our DFT code", "known_error": "In our tests on 61 crystals, our DFT code and VASP agreed within 0.05 eV on a centre and 1 point on a share nine times in ten, but another choice of orbitals often changes a share by 10 to 60% of itself, and typically moves a centre by 0.1 eV, or by 0.3 for an early metal's d and 0.7 for a metal's p."}, "notes": ["Our DFT code projects the states on free atoms' orbitals, made orthogonal by Löwdin's method, and our own script averages over energy, so counts and shares are approximate.", "A shell's centre is the mean energy of the middle 80% of its filled states, over all its element's atoms, and its marks are the means around their 10% and 90% points. Its count includes its share of the bonds, so a formally empty shell has one too.", "Energies are from the Fermi level, and states are counted down to −17 eV. A shell may have gaps between its marks, so its centre is a mean and needn't be a level. Weight in a distant band can pull a mark far out, and the centre too.", "Densities of states are of both spins, and are converged to about 5%, except beside narrow peaks and in dips. Those at the Fermi level are averaged over about 0.1 eV, so beside a steep edge they take in its tail.", "The rest of the states lies in shells that aren't named, such as most elements' outer s, or in no orbital, as between the atoms.", "These states are calculated without spin–orbit coupling, which would split In 5p.", "The remaining notes are on the crystal's structure and ground state.", "A real form can lie above another if it is made at high pressure or temperature. DFT can also misrank two forms, as r²SCAN puts rutile above anatase, and hcp Co above bcc."], "structure": {"cell": {"a": 5.685}, "sites": [["In", "4a", 0, 0, 0], ["As", "4b", 0.5, 0.5, 0.5]], "relaxed_in": "r²SCAN", "starting_structure": "a calculated one from the Materials Project"}, "values": {"filled_shells": {"In 5s": {"electrons_per_atom": 1.1, "centre_eV": -5.14, "lower_mark_eV": -9.9, "upper_mark_eV": -1.6}, "In 5p": {"electrons_per_atom": 1.6, "centre_eV": null, "lower_mark_eV": null, "upper_mark_eV": -0.9}, "As 4s": {"electrons_per_atom": 1.6, "centre_eV": -10.3, "lower_mark_eV": -12.2, "upper_mark_eV": -4.8}, "As 4p": {"electrons_per_atom": 3.7, "centre_eV": -2.61, "lower_mark_eV": -5.8, "upper_mark_eV": -0.4}}, "states_at_the_fermi_level_per_eV_per_atom": 0.58, "mean_states_per_eV_per_atom_in_ranges_from_the_fermi_level": {"−1.5 to 0 eV": 0.57, "−0.3 to 0 eV": 0.58, "0 to 0.3 eV": 0.47, "0 to 1.5 eV": 0.25}, "shares_at_the_fermi_level_percent": {"As 4p": 78, "In 5p": 10, "In 5s": 8, "As 4s": 2, "the rest": 2}, "states_at_the_fermi_level_per_eV_per_atom_of_its_element": {"In 5s": 0.09, "In 5p": 0.12, "As 4s": 0.021, "As 4p": 0.91}}, "ground_state": {"method": "r²SCAN", "program": "our DFT code", "energy_above_hull_meV_per_atom": 241, "magnetic_order": "none"}, "notes_on_the_results": {"notes": ["Part of In 5p lies far down, among the s bands, which pull its lower mark down to −11.3 eV, and can pull its centre too, which comes out at −4.88 eV, so neither is given as a value.", "Within 1.5 eV of the Fermi level the density of states, per eV and atom and averaged over about 0.1 eV, is highest (0.58) at the Fermi level. Within 1.5 eV of the Fermi level it is lowest (0.15) at +0.50 eV.", "The remaining notes are on the crystal's structure and ground state.", "The crystal lies 241 meV per atom above another structure of this formula, a measured one (COD 1537448) in space group F-43m."]}, "run_times": {"this_property": ["Our DFT code, r²SCAN single point with density of states (2 atoms, 11×11×11 k-mesh, 20×20×20 k-mesh for the density of states): 5 s on 4 vCPUs (AMD EPYC)."]}}